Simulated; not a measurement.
{"formula": "Li2RhF6", "space_group": "P4_2/mnm", "property": "refractive index and optical absorption", "method": {"name": "r²SCAN by independent particles, moved to HSE06's gap, without excitons, local fields, phonons or spin–orbit coupling", "program": "dft", "known_error": "We have no test on magnets, and in our tests on 54 other crystals with direct gaps over 1.2 eV, it missed the refractive index measured below the gap by 3% on average."}, "notes": ["The onsets share the error of HSE06's gap. In our one test on a magnet of a 4d or 5d metal HSE06's gap was about 2 eV wider than the measured one, and in 44 magnetic insulators of 3d metals it missed by 0.7 eV on average.", "The remaining notes are on the crystal's structure and ground state.", "r²SCAN can choose the wrong magnetic order, or give one to a crystal that really has none."], "caution": "Some of these results are doubtful; see the notes after them.", "structure": {"cell": {"a": 4.609, "c": 9.041}, "sites": [["Li", "4e", 0, 0, 0.3335], ["Rh", "2a", 0, 0, 0], ["F", "4f", 0.2917, 0.2917, 0], ["F", "8j", 0.3042, 0.3042, 0.3401]], "relaxed_in": "r²SCAN", "starting_structure": "a measured one from the Crystallography Open Database"}, "values": {"refractive_index_at_long_wavelengths": 1.7, "electronic_permittivity": 2.9, "refractive_index_at_589_nm": 1.81, "refractive_index_at_589_nm_by_polarisation": {"across c": 1.78, "along c": 1.87}, "birefringence_at_long_wavelengths": 0.05, "birefringence_at_589_nm": 0.098, "abbe_number": null, "onset_of_direct_absorption_at_1_per_μm_eV": 2.24, "onset_above_band_gap_eV": 0.1, "onset_of_direct_absorption_at_10_per_μm_eV": 2.61, "direct_absorption_at_589_nm_per_μm": 0, "efficiency_of_an_ideal_solar_cell_0.5_μm_thick_by_direct_absorption_percent": 10.7}, "ground_state": {"method": "r²SCAN", "program": "dft", "energy_above_hull_meV_per_atom": 0, "magnetic_order": "ferromagnetic", "kind_of_order_is_decided_in_this_method": false}, "notes_on_the_results": {"notes": ["Every transition is moved up by 1.86 eV, which makes the least direct gap 2.16 eV, as in HSE06. That is also its band gap, to within 0.02 eV.", "The transition across r²SCAN's least direct gap, at Γ, is forbidden or nearly so: its Kane energy 2|p|²/m is under 0.01 eV. No transition at that point up to 3.0 eV higher has a mean Kane energy of 1 eV.", "The polarisations' onsets lie close together: their spread, from where one reaches 1 per μm to where all do, is 0.02 eV.", "Up to 9 eV, the mean ε₂, smoothed, has peaks of 0.83 at 2.6 eV, 3.4 at 5.0 eV and 4.6 at 7.8 eV.", "The mean index rises by 0.0114 from 656 to 486 nm, for an Abbe number of 70.9, which doesn't count, since the crystal absorbs at or near those wavelengths.", "Sunlight (AM1.5G) offers 11.6 mA/cm² above the band gap of 2.15 eV, of which a film 500 nm thick on a mirror, with no reflection at its front, absorbs 6.4. With only the radiative loss of a perfect absorber with that gap, a film's efficiency would be 10.7%. That is as uncertain as the absorption near the edge.", "The shift exceeds the gap that it corrects, so the strength of the absorption near the edge is uncertain. Where that absorption is strong, the index is uncertain too, even at long wavelengths. In a magnet one shift for all transitions is crude, and those within an ion's own shell, which colour many such crystals, are missing.", "The remaining notes are on the crystal's structure and ground state.", "The magnetic order is undecided, since the lowest states are too close to rank with confidence.", "The gap depends on the order: in r²SCAN and on the same k-points, another state, with opposed spins and no net moment, has a gap that is 0.16 eV wider.", "Without a U, the gap in r²SCAN of a compound with moments on an open d shell can be several times too narrow.", "The ground state leaves out spin–orbit coupling, which is strong on Rh, and can change or remove the moments, and with them the order and any gap."]}, "run_times": {"this_property": ["HSE06 single point with band energies (18 atoms, 75 k-points, bands at 5 k-points, spin-polarised): 51 s on 16 vCPUs (AMD EPYC).", "r²SCAN single point with independent-particle optics, 2 runs (18 atoms, 192 k-points, spin-polarised): 35 s (1 k-point for the optics, 31 empty bands) and 15 min (56 empty bands) on 4 vCPUs (AMD EPYC).", "Together these used 77 vCPU-minutes."]}}